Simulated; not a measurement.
{"formula": "Pb", "space_group": "Fm-3m", "property": "the bulk modulus, at the volume where the RPA's energy is least", "method": {"name": "the RPA on the bulk modulus, starting from the crystal as relaxed in r²SCAN", "program": "our DFT code", "by_quantity": ["bulk modulus: RPA"], "in_general": "Exact exchange plus correlation in the random-phase approximation (RPA), on r²SCAN's orbitals, at five volumes, without vibrations. The ground state's own method gives the curve's shape. Against measurements listed by Goldzak et al. (2022) and Levämäki et al. (2014), it missed on average by 2% for seven simple insulators, 4% for ten nonmagnetic transition metals and 7% for five soft metals. r²SCAN missed by 3, 8 and 6%. VASP gives the exchange and correlation energies, or our DFT code for a soft metal, and in a check the other repeats them. Our own scripts choose the cells, combine and extrapolate the runs, and fit the curve.", "caveats": ["The error is judged from the energies' scatter and their changes with the settings, and from the error of the volume, on which a modulus depends steeply. It leaves out the RPA's own error."]}, "notes": ["Our DFT code calculated the energy by the RPA, with exact exchange, on r²SCAN's orbitals, at 25.53, 27.18, 28.93, 30.80 and 32.78 Å³ per atom.", "The error is judged from the energies' scatter and their changes with the settings, and from the error of the volume, on which a modulus depends steeply. It leaves out the RPA's own error. The calculations went as far as 512 k-points."], "structure": {"cell": {"a": 4.997}, "sites": [["Pb", "4a", 0, 0, 0]], "relaxed_in": "r²SCAN", "starting_structure": "a measured one from the Crystallography Open Database"}, "values": {"bulk_modulus_by_the_RPA_in_GPa": 52}, "notes_on_the_results": {"notes": ["Bulk modulus by the RPA: 52 ± 4 GPa, at zero pressure and without vibrations. That is at 29.81 Å³ per atom, where its energy is least.", "From the same cells r²SCAN gives 44 GPa, at its own 31.18 Å³ per atom, and 54 at the RPA's volume.", "At those volumes the RPA's energy lies 127, 38, 0, 0 and 35 meV per atom above the lowest of them, and r²SCAN's figures are 205, 91, 25, 0 and 10.", "r²SCAN's curve is scaled and tilted to fit the RPA's energies, which scatter about it by 1.3 meV per atom. The symmetry is kept, so nothing here tests whether the crystal is stable."], "on_the_method": {"uncertainty_of_the_calculation": {"bulk modulus": "3.2 GPa"}}}, "run_times": {"this_calculation": ["Our DFT code, r²SCAN relaxation in a fixed cell, 9 runs (1 atom, 19×19×19 k-mesh, 1 step): 3 to 4 s each on 4 vCPUs (Intel Xeon), summing to 34 s.", "Our DFT code, RPA@r²SCAN total energy at reduced cutoffs with its ground state, 10 runs (1 atom, 200 eV response cutoff): from 3.2 min (6×6×6 k-mesh, 58 empty bands) to 25 min (8×8×8 k-mesh, 66 empty bands) on 16 vCPUs, summing to 1.9 h.", "Our DFT code, r²SCAN single point, 5 runs (1 atom, 800 eV cutoff): from 4 s (20×20×20 k-mesh) to 7 s (22×22×22 k-mesh) on 4 vCPUs (Intel Xeon), summing to 27 s.", "Our DFT code, RPA@r²SCAN total energy with its ground state, 5 runs (1 atom, 6×6×6 k-mesh, 400 eV response cutoff): from 4.2 min (198 empty bands) to 12 min (175 empty bands) on 16 vCPUs, summing to 33 min.", "Together these used 40 vCPU-hours."]}}